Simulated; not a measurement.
{"formula": "SrNi4O8", "space_group": "R-3m", "property": "relaxed structure and formation energy", "method": {"name": "r²SCAN+U (U = 2.4 eV on Ni)", "program": "dft", "known_error": "On oxides and halides with a U in our tests, it missed measured formation enthalpies by 0.03 eV per atom and volumes by 1% on average. Its competing phases and elements may have used one too. Put on one zero, their energies agreed within 0.13 meV per atom in nine of ten, but about one magnetic run in fifty ended in another state."}, "notes": ["A learned potential took the relaxation's first steps, and DFT finished it. No distortion of lower symmetry was looked for, except any that an order of spins or orbitals brings, so the crystal may be unstable against one.", "The hull is built from a list of measured and predicted phases of these elements, in the same method. Most of those were relaxed by a learned potential and then loosely by DFT, which in a few left the potential's cell as it was.", "The energies of the metals with a U, and of O₂, F₂ and Cl₂, each have a shift that is fitted to measured formation enthalpies.", "A label such as Ni1 counts that element's sites, in the structure's order.", "The formation energy is relative to fcc Sr (ferromagnetic in r²SCAN, unlike the real metal; the moments lower that metal by about 8 meV per Sr atom), Ni's fitted energy and O₂'s fitted energy.", "Its gap is called direct or indirect in the zone of the magnetic cell, which is twice as large as the crystal's primitive cell and folds its bands.", "In our tests on oxides of divalent Mn or Ni, the gap in r²SCAN with a U was mostly too narrow, by up to 1.8 eV.", "r²SCAN+U can choose the wrong magnetic order, or give one to a crystal that really has none."], "caution": "Some of these results are doubtful; see the notes after them.", "structure": {"cell": {"a": 5.667, "c": 17.92}, "sites": [["Sr", "3a", 0, 0, 0], ["Ni", "3b", 0, 0, 0.5], ["Ni", "9d", 0.5, 0, 0.5], ["O", "6c", 0, 0, 0.2198], ["O", "18h", 0.1562, 0.8438, 0.1114]], "relaxed_in": "r²SCAN+U (U = 2.4 eV on Ni)", "before_relaxation": {"source": "a calculated one from the Materials Project", "space_group": "R-3m", "cell": {"a": 5.725, "c": 17.949}, "sites": [["Sr", "3a", 0, 0, 0], ["Ni", "3b", 0, 0, 0.5], ["Ni", "9d", 0.5, 0, 0.5], ["O", "6c", 0, 0, 0.2202], ["O", "18h", 0.156, 0.844, 0.1109]]}}, "values": {"formation_energy_eV_per_atom": -1.258, "energy_above_hull_meV_per_atom": 38, "band_gap_eV": 0.52, "gap_is_direct": true, "least_direct_gap_eV": 0.52, "density_g_per_cm3": 4.5, "volume_Å3_per_atom": 12.78, "magnetic_order": "antiferromagnetic", "kind_of_order_is_decided_in_this_method": true, "net_moment_μB_per_formula_unit": 0.0, "dimensions_of_bonding": 3, "is_polar": false, "nearest_neighbours_Å": {"Ni–O": 1.87, "Sr–O": 2.52}, "neighbours": {"Sr": "6 O at 2.52 Å", "Ni1": "6 O at 2.00 Å [NiO₆ octahedron, angles 82 to 98°]", "Ni2": "6 O (4 at 1.87 and 2 at 1.89 Å) [NiO₆ octahedron, angles 82 to 98°]", "O1": "3 Ni at 1.89 Å", "O2": "3 Ni (2 at 1.87 and 1 at 2.00 Å) and 1 Sr at 2.52 Å"}, "shortest_distances_of_other_pairs_Å": {"Ni–Ni": 2.83, "Sr–Ni": 3.41}, "lowest_mixture_of_other_formulas": [{"formula": "Ni7O8", "space_group": "Fm-3m", "share_of_atoms": 0.494, "formation_energy_eV_per_atom": -1.166, "structure_is_from": "our own calculations"}, {"formula": "SrNiO3", "space_group": "Pnma", "share_of_atoms": 0.385, "formation_energy_eV_per_atom": -1.87, "structure_is_from": "our own calculations"}, {"formula": "O2", "share_of_atoms": 0.121}], "energy_above_that_mixture_meV_per_atom": 38}, "notes_on_the_results": {"notes": ["Through its 6 O, Sr shares edges with 6 Ni, and corners with 6 Ni. Through its 6 O, Ni1 shares edges with 6 Ni, and corners with 6 Sr. Through its 6 O, Ni2 shares edges with 2 Sr and 6 Ni.", "Learned potentials relaxed some other structures of this formula and put them higher, and DFT didn't calculate them, so one may still be lower. The nearest is in space group C2/m, and is estimated to lie about 40 meV per atom higher.", "The relaxed crystal is itself among the listed phases, one from the Materials Project, and the Materials Project or the COD lists a sample in its space group.", "Occupations of the d shells' natural orbitals, out of 1 for each spin, with U = 2.4 eV on Ni: Ni1, majority 0.99 × 5 and minority 0.98 × 2, 0.97, 0.17 × 2; Ni2, majority 1.00, 0.99 × 2, 0.54, 0.53 and minority 1.00, 0.99 × 2, 0.54, 0.52."]}, "run_times": {"relaxation_and_ground_state": ["r²SCAN+U single point, 15 runs: from 5 s (13 atoms, 100 k-points, light settings) to 4.6 min (26 atoms, 200 k-points, spin-polarised) on 4 vCPUs, summing to 9.6 min.", "r²SCAN+U single point (26 atoms, 64 k-points, spin-polarised, light settings): 17 s on 16 vCPUs (AMD EPYC).", "r²SCAN+U search for the lowest filling of the orbitals, 2 runs (13 atoms, 16 k-points, spin-polarised, light settings): 9 to 16 s each on 4 vCPUs (AMD EPYC).", "r²SCAN+U relaxation (13 atoms, 100 k-points, spin-polarised, 6 steps): 22 s on 4 vCPUs (Intel Xeon 6975P-C).", "r²SCAN+U single point (13 atoms, 4×4×4 k-mesh, spin-polarised): 2.0 min on 4 vCPUs (Intel Xeon 6975P-C).", "r²SCAN+U single point with band energies, 2 runs (26 atoms, 200 k-points, spin-polarised): 50 s (bands at 60 k-points) and 91 s (bands at 148 k-points) on 16 vCPUs (AMD EPYC).", "r²SCAN+U single point with band energies (26 atoms, 200 k-points, bands at 20 k-points, spin-polarised): 2.6 min on 4 vCPUs (Intel Xeon 6975P-C).", "Together these used 1.7 vCPU-hours."]}}